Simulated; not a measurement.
{"formula": "AgBi2RuO8", "space_group": "Cmmm", "property": "lattice thermal conductivity", "of": {"temperature_K": 300}, "method": {"name": "the phonons' Boltzmann equation with three-phonon, four-phonon and isotope scattering but none by electrons or spins, and wave-like tunnelling between branches, on forces from r²SCAN", "program": "The DFT code, phono3py 4.13 and FourPhonon 1.3, with our own scripts for the force constants", "known_error": "In our test on six metals, against the lattice's part in published calculations that have the electrons' scattering, three came within 15% and three were about 2 to 4 times too high, and four carbides and nitrides that we checked for their high values were 4 to 9 times too high."}, "notes": ["The crystal is taken as perfectly ordered, and any mixing of its elements on one kind of site, as in a solid solution, would usually lower the conductivity, and greatly if their masses differ widely.", "The conductivity is a mean over directions, for the perfect lattice as it is at 0 K, whether or not that survives to this temperature.", "The force constants were fitted to the forces in 58 randomly displaced supercells, without the long-range forces of Born charges, which need a gap.", "The forces are those of the antiferromagnetic state that was calculated, at 0 K. Heat that the spins carry is left out, and so is their scattering of phonons. That scattering would lower the lattice's part, above all where the spins are disordered.", "In r²SCAN the crystal has no gap, or one of under 0.1 eV. Heat that electrons carry, which is most of a good metal's, is left out, and so is their scattering of phonons. In our test, InAs, InSb and black phosphorus, whose calculated gaps are under 0.1 eV, came within 13% of their measured conductivities. Cu, TiC and θ-TaN came within 15% of the lattice's part in published calculations that have that scattering, but W was 4 times as high. Al was about 2 to 3.5 times as high as published even without it. TiN, HfN, TaC and NbC, which were checked for their high values, were 4 to 9 times as high as published lattice parts.", "The strongest bonds set the cubic forces' share, which says little of a loosely held atom.", "The carriers' medians are weighted by the heat that each mode carries, and that of the free path needn't be the product of the other two. These medians follow whichever modes still carry the heat, so more scattering can raise them.", "Branches are counted from the lowest at each wavevector.", "The phonons' mesh has 686 wavevectors, and a listed mode's share of the heat is that of all its equivalent wavevectors together. The modes nearest Γ also stand for the longer waves that the mesh misses, so their shares, and those of the lowest frequencies, depend on the mesh.", "Tunnelling between branches is in the conductivity, and is left out of the shares of the heat and of the medians.", "The heat capacity and the diffusivity too are the vibrations' alone.", "The supercells' electrons are smeared by 0.2 eV, which weakens any anomaly that comes from the Fermi surface.", "Wavevectors q are in the reciprocal axes of the conventional cell.", "The vibrations are calculated without spin–orbit coupling, which can shift them with such heavy atoms.", "The remaining notes are on the crystal's structure and ground state.", "Without a U, r²SCAN can turn an insulating oxide or halide with moments into a metal.", "The magnetic orders were compared without spin–orbit coupling, which is strong on Ru, and can change which is lowest.", "r²SCAN can give a metal moments that are too large, or that the real one lacks, and can choose the wrong order."], "values": {"conductivity_W_per_m_K": 7.7, "conductivity_by_axis_W_per_m_K": {"a": 9.4, "b": 6.6, "c": 7.2}, "isotopically_pure_conductivity_W_per_m_K": 7.8, "conductivity_in_100_nm_grains_W_per_m_K": 5.4, "conductivity_by_axis_within_one_100_nm_grain_W_per_m_K": {"a": 6.3, "b": 4.8, "c": 5.2}, "frequency_below_which_heat_is_carried_in_100_nm_grains_cm-1": {"50%": 74, "90%": 179}, "percent_of_heat_by_the_lowest_three_branches_in_100_nm_grains": 53, "lattice_thermal_diffusivity_mm2_per_s": 3.0, "isochoric_heat_capacity_MJ_per_m3_K": 2.61, "heat_carriers": {"median_free_path_nm": 30, "median_speed_km_per_s": 2.6, "median_lifetime_ps": 9.6, "percent_of_heat_capacity_that_carries_half_the_heat": 1.6}, "frequency_below_which_heat_is_carried_cm-1": {"50%": 59, "90%": 154}, "percent_of_heat_by_frequency_cm-1": {"0 to 25": 10, "25 to 50": 28, "50 to 75": 24, "75 to 100": 15, "100 to 125": 7, "125 to 150": 6, "150 to 175": 3, "175 to 200": 2, "200 to 225": 1, "over 225": 4}, "percent_of_heat_by_branch": {"1": 23, "2": 23, "3": 18, "4": 8, "5": 8, "6": 3, "7 to 36": 17}, "modes_that_carry_the_most_heat": [{"branch": 2, "at": "q = (1/7, 0, 0)", "equivalent_wavevectors": 2, "frequency_cm-1": 19, "speed_km_per_s": 2.6, "lifetime_ps": 180, "percent_of_heat": 2.5}, {"branch": 3, "at": "q = (1/7, 1/7, 0)", "equivalent_wavevectors": 4, "frequency_cm-1": 46, "speed_km_per_s": 4.7, "lifetime_ps": 30, "percent_of_heat": 2.2}, {"branch": 3, "at": "q = (0, 0, 1/7)", "equivalent_wavevectors": 2, "frequency_cm-1": 42, "speed_km_per_s": 5.9, "lifetime_ps": 32, "percent_of_heat": 2.1}, {"branch": 1, "at": "q = (1/7, 1/7, 1/7)", "equivalent_wavevectors": 8, "frequency_cm-1": 32, "speed_km_per_s": 2.6, "lifetime_ps": 45, "percent_of_heat": 1.9}, {"branch": 3, "at": "q = (1/7, 0, 0)", "equivalent_wavevectors": 2, "frequency_cm-1": 43, "speed_km_per_s": 5.9, "lifetime_ps": 27, "percent_of_heat": 1.9}, {"branch": 3, "at": "q = (1/7, 1/7, 1/7)", "equivalent_wavevectors": 8, "frequency_cm-1": 59, "speed_km_per_s": 4.7, "lifetime_ps": 13, "percent_of_heat": 1.7}, {"branch": 3, "at": "q = (1/7, 0, 1/7)", "equivalent_wavevectors": 4, "frequency_cm-1": 56, "speed_km_per_s": 5.3, "lifetime_ps": 17, "percent_of_heat": 1.6}, {"branch": 2, "at": "q = (0, 0, 1/7)", "equivalent_wavevectors": 2, "frequency_cm-1": 18, "speed_km_per_s": 2.5, "lifetime_ps": 130, "percent_of_heat": 1.6}], "heat_capacity_weighted_anharmonic_linewidth_percent_of_frequency": 2.6, "cubic_forces_at_classical_thermal_displacements_percent_of_harmonic": 17, "four_phonon_percent_of_heat_carrying_phonons_scattering": 8, "tunnelling_percent_of_conductivity": 5}, "structure": {"cell": {"a": 6.719, "b": 6.762, "c": 6.888}, "sites": [["Ag", "2a", 0, 0, 0], ["Bi", "4l", 0, 0.5, 0.2529], ["Ru", "2d", 0, 0, 0.5], ["O", "4g", 0.3041, 0, 0], ["O", "4h", 0.2912, 0, 0.5], ["O", "8n", 0, 0.1844, 0.2838]], "relaxed_in": "r²SCAN", "starting_structure": "a calculated one from the Alexandria database"}, "ground_state": {"method": "r²SCAN", "program": "dft", "energy_above_hull_meV_per_atom": 80, "magnetic_order": "antiferromagnetic"}, "notes_on_the_results": {"notes": ["The conductivity would be 9% higher without four-phonon scattering, and 1% lower in the relaxation-time approximation.", "Our own correction for the longest sound waves, which phono3py's mesh samples poorly, gives 10% of the conductivity.", "The grains' walls are taken to scatter every phonon. The conductivity in grains includes 0.35 W/(m K) of tunnelling, which was calculated again with the walls' scattering added to the modes' widths. The values by axis within one grain include tunnelling.", "Tunnelling isn't calculated again for the mean values without four-phonon scattering and with one isotope of each element, but is held at 0.35 W/(m K).", "By the fitted force constants, the lowest optical mode at Γ is 62 cm⁻¹, moving the atoms mostly along a, with 93% of its kinetic energy on Bi; and the lowest mode of the waves that double the cell, at q = (0, 0, 1/2), is 18 cm⁻¹, moving the atoms mostly along b, with 62% of its kinetic energy on Bi, 24% on Ru and 14% on O. Under 40 cm⁻¹ the fit can be off by tens of cm⁻¹, and can hide a weak instability. A mode can be low because its atoms are heavy, so these shares needn't show which atom is held most loosely.", "A separate calculation of its harmonic spectrum, by frozen waves, found no imaginary mode at its own wavevectors.", "The remaining notes are on the crystal's structure and ground state.", "The crystal's relaxation began in space group P2/m with 12 atoms in the primitive cell, and ended within 0.03 Å of the higher symmetry of space group Cmmm."]}, "run_times": {"this_property": ["Drawing of randomly displaced supercells: 3 s on 4 vCPUs (AMD EPYC).", "r²SCAN single point, 62 runs (spin-polarised): from 89 s (72 atoms, 24 k-points) to 15 min (120 atoms, 36 k-points) on 16 vCPUs (Intel Xeon), summing to 4.7 h.", "phono3py and FourPhonon, phonon Boltzmann transport with three-phonon scattering and randomly sampled four-phonon processes, after a fit of force constants to given forces (12 atoms, 686 three-phonon q-points): 3.1 min on 16 vCPUs (AMD EPYC).", "Together these used 76 vCPU-hours."]}}